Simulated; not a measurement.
{"formula": "TlCrF3", "space_group": "P4/mbm", "property": "magnetic ground state among collinear orders", "method": {"name": "r²SCAN+U (U = 1 eV on Cr)", "program": "dft", "known_error": "On oxides and halides with a U in our tests, it told rightly whether a magnet has a net moment or is an antiferromagnet in 158 of 184, missed measured ordered moments by 0.3 μB on average, and gave an order to 10 of 11 that really have none. Its competing phases and elements may have used any of our builds. Put on one zero, their energies agreed within 0.13 meV per atom in nine of ten, but about one magnetic run in fifty ended in another state."}, "notes": ["The moments are spins alone, and a site's is that within a sphere whose radius is about 0.4 of its atom's shortest bond.", "The values with spin–orbit coupling rest on a further run, with no atom moved and the spins started along c. All the others leave it out.", "In our tests on five chlorides and bromides, the gap in r²SCAN with a U was up to 1.5 eV too narrow. We have tested no fluoride, whose gap may be several eV too narrow.", "With spin–orbit coupling a gap in r²SCAN+U is usually too narrow, so it needn't be nearer the real one than the gap without."], "caution": "Some of these results are doubtful; see the notes after them.", "structure": {"cell": {"a": 6.191, "c": 4.011}, "sites": [["Tl", "2a", 0, 0, 0], ["Cr", "2c", 0, 0.5, 0.5], ["F", "2d", 0, 0.5, 0], ["F", "4h", 0.2254, 0.7254, 0.5]], "relaxed_in": "r²SCAN+U (U = 1 eV on Cr)", "starting_structure": "a calculated one from the Alexandria database"}, "values": {"magnetic_order": "antiferromagnetic", "kind_of_order_is_decided_in_this_method": true, "net_moment_μB_per_formula_unit": 0.0, "site_moments_μB": {"Cr": [3.09, -3.09]}, "with_spin_orbit": {"sizes_of_spin_moments_μB": {"Cr": 3.09}}, "without_it_on_the_same_k_points": {"sizes_of_spin_moments_μB": {"Cr": 3.09}}, "list_of_orders": [{"order": "the ground state's order (spins opposed in all of the Cr–Cr pairs at 4.03 Å, none at 4.37 Å and none at 6.17 Å)", "energy_meV_per_magnetic_atom": -4.2}, {"order": "parallel spins", "energy_meV_per_magnetic_atom": 0}, {"order": "spins opposed in all of the Cr–Cr pairs at 4.03 Å, half at 4.37 Å and half at 6.17 Å", "energy_meV_per_magnetic_atom": 11.7}, {"order": "spins opposed in all of the Cr–Cr pairs at 4.03 Å, half at 4.37 Å and all at 6.17 Å", "energy_meV_per_magnetic_atom": 13.2}, {"order": "spins opposed in all of the Cr–Cr pairs at 4.03 Å, all at 4.37 Å and none at 6.17 Å", "energy_meV_per_magnetic_atom": 29}]}, "ground_state": {"method": "r²SCAN+U", "program": "dft", "energy_above_hull_meV_per_atom": 32}, "notes_on_the_results": {"notes": ["By their coarse meshes of k-points, the list's energies can be several meV off.", "The lowest calculated mixture of competing phases rests on the fitted energy of Cr, with which that metal's compounds are usually off by 0.1 eV for each of its atoms, and seldom by over 0.3. Alloys and other metal-rich compounds of Cr are left out in r²SCAN+U, and one of them might lower the mixture.", "Spins are opposed in all of the Cr–Cr pairs at 4.01 Å and in none at 4.38 Å. The spins form alternating (001) layers, 4.0 Å apart. The pairs that F bridges at over 140° are Cr–F–Cr at 4.01 Å (180°), all opposed; and Cr–F–Cr at 4.38 Å (180°), all parallel.", "This is the lowest state found from eight collinear starts. The list's distances and energies, per Cr, are from rougher runs with fewer k-points, on the structure relaxed from parallel spins. With the two compared states relaxed and with the full k-points, this state lies 4.8 meV per Cr below parallel spins. The list leaves out further states, from +15.9 up.", "The electrons with a U may settle in several states, and this is the lowest that a search found in this cell."]}}